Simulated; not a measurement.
{"material": "amorphous SiO₂/largely crystalline HfO₂ with an oxide layer of 50% Ag and 50% Lu, at 10.9×10¹⁴ cations/cm²", "family": "thinner and thicker dipole layers between amorphous silica and largely crystalline hafnia", "design": {"dopant": "Lu", "codopant": "Ag", "share": 50, "cations": 12}, "added_cations_1e14_per_cm2": {"Ag": 5.44, "Lu": 5.44}, "method": "Learned potentials made this structure. NEP89 quenched the two films, and PET-MAD relaxed them, and then, with every mass set to 25 u, melted the middle of the stack at 5000 K, held it at 3200 K for 4.5 ps, cooled it to 1400 K in 9 ps and then to 100 K, and relaxed it. r²SCAN at 500 eV (PAW, Γ point, dipole correction) then relaxed it for up to 12 steps, towards 0.12 eV/Å. Atoms tagged 0 stayed where the potentials put them, and those tagged 2 moved as one body. The undoped stacks' and crystalline oxides' values were calculated beforehand in the DFT code, with the same PAW files. A threshold shift is the vacuum step of a blank, which is the same stack with a layer of HfO₂, less this stack's. The blank's layer has as many cations as this one. What HSE06 adds to the blank is taken from a blank with eight. No cell was tested for whether bonds still join the silica to the hafnia.", "check_against_measurements": "At this dose the method failed its check. With La, Al and Y, mean shifts from the blank were 0.37 V off, where predicting no shift gives 0.29, though the three came out in the measured order. From the stack with no layer, which wasn't the check's zero, they were 0.20 V off. The measured values were interpolated or scaled from other doses, and the other elements and quantities are unchecked at this one. No measured shift was compared for Ag. No measured shift was compared for Lu.", "limits": "There is no silicon channel, gate metal or fixed charge, and the layer was put at the interface by hand. The potentials have no explicit long-range electrostatics. PET-MAD's energies favour large dipoles more than r²SCAN's do, so it probably exaggerates differences between layers. The slab's free faces can set its gap. The melt's height is fixed by an assumed volume for each oxide, which the added thickness mostly repeats.", "note": "This is one small glass. Its step scatters from glass to glass by 0.6 to 1.2 V, depending on the layer, so only the mean of many is a prediction. A state's shares are as the DFT code divides it among the atoms, and another division would give other shares.", "zero_of_the_shifts": "The blank only adds HfO₂ to HfO₂, which should shift nothing, yet its vacuum step lies 0.41 ± 0.05 V from that of the stack with no layer, for an unknown cause. So the zero of these shifts is unsure by about that much, and those from the blank were mostly more negative than the measured ones.", "threshold_shift_of_all_cells_V": {"mean": -1.001, "standard_error": 0.092, "cells": 122, "mean_from_the_stack_with_no_layer": -0.573}, "r2SCAN": {"vacuum_step_hafnia_less_silica_eV": -0.535, "slab_gap_eV": 2.195, "highest_filled_state_shares": {"Si": 0.0, "O": 0.57, "Hf": 0.02, "Lu": 0.01, "Ag": 0.4}, "lowest_empty_state_shares": {"Si": 0.03, "O": 0.46, "Hf": 0.03, "Lu": 0.05, "Ag": 0.42}, "threshold_shift_V": -1.541, "largest_force_left_eV_per_angstrom": 0.348, "dopants": {"Ag": {"effective_coordination_number": 3.26, "oxygen_bond_angstrom": 2.341, "share_of_its_oxygens_on_Si": 0.6, "share_of_its_oxygens_on_Hf": 0.5}, "Lu": {"effective_coordination_number": 4.91, "oxygen_bond_angstrom": 2.189, "share_of_its_oxygens_on_Si": 0.27, "share_of_its_oxygens_on_Hf": 0.73}}, "Si_O_Si_bridges": 43, "oxygens_on_one_Si": 10, "O_O_bonds": 0}, "structure_from_the_learned_potentials": {"cell_angstrom": [10.5, 10.5, 30.0], "elements": "Si Si Si O O Si O Si O O O O O Si O Si O Si O O O Si O O Si O O O O O Si Si Si O Si Si O Si O O O O Si O Si O O O O O Si Si O O O Si Si O O O Si O O Si O O O O O O O O Hf O O O Hf O O O O O O O O O O O Hf Hf O O O O Hf O Hf Hf Hf Hf Hf O O O O Hf O Hf O Hf Hf O O O O Hf O O Hf O Hf Hf Hf O O Hf Hf O Hf Hf O O O O Hf O O O O O O O O O O Lu O Lu Ag O Ag Lu Ag O Ag O Lu O Ag O O O Ag O Lu O Lu O", "tags": "100000100111101010100010000011111100110000011010001111111110111101101000122212212212222111111221112121211212122211211122211221112212212111221221111111111111111111111111", "positions_angstrom": [[4.43, 6.248, 11.973], [4.351, 6.326, 8.929], [2.448, 8.462, 8.081], [2.838, 4.144, 6.24], [7.627, 9.33, 5.383], [5.653, 1.527, 7.83], [5.158, 0.727, 9.155], [7.677, 0.293, 6.077], [6.146, 0.677, 6.511], [4.612, 7.694, 12.66], [7.091, 7.632, 14.938], [3.838, 6.414, 10.448], [5.858, 5.476, 11.743], [7.079, 5.138, 6.183], [9.497, 10.219, 12.0], [1.261, 4.443, 6.49], [2.299, 3.985, 10.368], [0.442, 7.311, 6.431], [3.725, 10.22, 11.113], [1.574, 8.473, 6.697], [0.241, 3.421, 5.689], [9.214, 2.897, 6.006], [7.728, 3.772, 10.962], [8.537, 1.519, 5.346], [8.112, 7.9, 6.013], [5.745, 7.101, 8.771], [7.882, 7.853, 7.634], [10.353, 6.924, 7.882], [10.25, 3.588, 10.343], [9.877, 7.873, 13.028], [0.189, 7.386, 9.433], [9.145, 8.626, 11.822], [7.436, 5.327, 11.434], [0.64, 6.028, 10.197], [7.291, 6.694, 8.623], [4.309, 4.074, 6.919], [8.138, 0.406, 17.046], [9.465, 0.77, 13.206], [3.362, 9.729, 8.428], [4.557, 2.524, 7.231], [8.149, 4.062, 5.621], [8.451, 0.153, 7.495], [8.473, 1.536, 8.363], [9.619, 8.195, 10.315], [3.648, 0.27, 9.594], [7.405, 5.312, 7.775], [1.439, 8.41, 9.344], [3.285, 7.091, 7.995], [7.002, 2.208, 8.433], [9.685, 7.836, 5.578], [4.157, 0.728, 12.364], [9.0, 2.782, 10.936], [7.827, 6.268, 10.11], [3.393, 5.435, 12.889], [9.162, 2.207, 12.453], [7.965, 1.327, 15.714], [1.68, 1.69, 13.525], [8.841, 1.462, 9.948], [0.386, 0.83, 13.969], [4.376, 4.826, 8.354], [2.609, 2.504, 10.888], [8.257, 5.594, 12.808], [1.477, 1.998, 11.927], [0.908, 4.509, 9.714], [0.984, 4.418, 8.11], [2.636, 1.53, 9.57], [3.01, 0.675, 13.561], [9.368, 2.627, 7.603], [8.314, 0.47, 14.324], [7.318, 6.586, 5.448], [1.026, 5.926, 5.853], [5.529, 4.662, 5.993], [1.271, 6.321, 20.608], [3.825, 6.446, 22.831], [6.312, 1.2, 24.59], [3.825, 9.945, 22.833], [3.979, 2.967, 20.574], [6.354, 6.446, 22.633], [1.107, 6.442, 22.654], [9.473, 7.7, 16.886], [6.311, 4.697, 24.588], [3.513, 1.192, 24.651], [5.036, 1.325, 21.014], [8.752, 8.194, 24.654], [1.067, 4.692, 24.61], [6.312, 8.202, 24.583], [9.081, 2.939, 22.839], [10.395, 1.107, 20.804], [6.163, 10.029, 20.391], [3.707, 8.416, 18.459], [5.075, 8.29, 21.077], [10.358, 4.724, 21.087], [1.378, 3.349, 18.603], [6.354, 9.953, 22.629], [2.364, 6.443, 24.234], [10.378, 7.996, 21.008], [0.6, 6.57, 16.79], [5.18, 2.804, 16.852], [10.199, 1.191, 23.134], [9.186, 0.811, 18.748], [7.605, 9.944, 24.218], [4.545, 8.478, 16.625], [1.108, 9.944, 22.653], [7.21, 8.337, 19.752], [2.366, 1.757, 20.319], [2.363, 2.941, 24.234], [1.855, 3.0, 14.377], [10.196, 4.69, 23.136], [6.521, 3.216, 18.196], [7.605, 6.444, 24.221], [2.364, 9.943, 24.234], [9.081, 9.942, 22.837], [10.001, 9.552, 19.101], [2.215, 10.033, 18.731], [6.356, 2.942, 22.631], [0.661, 3.005, 20.441], [2.528, 4.672, 20.458], [0.994, 6.489, 14.825], [7.604, 2.94, 24.22], [3.512, 8.193, 24.65], [4.943, 4.695, 23.114], [10.331, 3.484, 17.158], [6.037, 6.606, 20.382], [1.109, 2.937, 22.652], [3.827, 2.944, 22.835], [1.035, 9.633, 20.412], [2.33, 1.462, 18.153], [0.293, 6.177, 18.871], [4.942, 8.197, 23.112], [4.944, 1.195, 23.114], [1.513, 4.631, 16.653], [1.068, 8.194, 24.611], [8.751, 4.69, 24.652], [9.376, 2.977, 19.028], [10.197, 8.193, 23.136], [5.319, 4.565, 20.902], [2.338, 8.006, 20.234], [7.694, 5.679, 19.734], [1.068, 1.195, 24.611], [8.754, 1.19, 24.652], [4.654, 6.586, 18.919], [9.082, 6.443, 22.842], [3.511, 4.695, 24.649], [0.395, 1.389, 17.491], [5.558, 0.286, 12.938], [8.976, 6.764, 14.657], [6.462, 1.897, 15.588], [3.079, 5.043, 18.148], [1.71, 7.408, 12.824], [4.976, 9.957, 18.873], [6.859, 10.482, 10.741], [7.41, 3.537, 19.971], [8.42, 3.92, 14.177], [2.43, 7.053, 17.501], [3.832, 10.032, 15.396], [3.95, 3.029, 18.6], [6.156, 8.768, 13.446], [4.289, 4.542, 16.248], [6.703, 9.115, 16.878], [4.024, 2.236, 11.686], [9.523, 5.138, 16.334], [7.591, 0.942, 19.923], [5.505, 6.402, 15.922], [3.621, 1.477, 16.651], [2.554, 4.903, 14.739], [9.033, 2.551, 15.806], [9.021, 7.482, 19.049], [7.524, 8.581, 11.883]]}, "structure_after_r2SCAN": {"cell_angstrom": [10.5, 10.5, 30.0], "elements": "Si Si Si O O Si O Si O O O O O Si O Si O Si O O O Si O O Si O O O O O Si Si Si O Si Si O Si O O O O Si O Si O O O O O Si Si O O O Si Si O O O Si O O Si O O O O O O O O Hf O O O Hf O O O O O O O O O O O Hf Hf O O O O Hf O Hf Hf Hf Hf Hf O O O O Hf O Hf O Hf Hf O O O O Hf O O Hf O Hf Hf Hf O O Hf Hf O Hf Hf O O O O Hf O O O O O O O O O O Lu O Lu Ag O Ag Lu Ag O Ag O Lu O Ag O O O Ag O Lu O Lu O", "tags": "100000100111101010100010000011111100110000011010001111111110111101101000122212212212222111111221112121211212122211211122211221112212212111221221111111111111111111111111", "positions_angstrom": [[4.554, 6.078, 11.898], [4.351, 6.326, 8.929], [2.448, 8.462, 8.081], [2.838, 4.144, 6.24], [7.627, 9.33, 5.383], [5.653, 1.527, 7.83], [5.141, 0.734, 9.146], [7.677, 0.293, 6.077], [6.146, 0.677, 6.511], [4.744, 7.438, 12.738], [7.395, 7.445, 14.723], [3.862, 6.453, 10.449], [5.961, 5.349, 11.544], [7.079, 5.138, 6.183], [9.614, 10.174, 11.81], [1.261, 4.443, 6.49], [2.41, 4.014, 10.292], [0.442, 7.311, 6.431], [3.73, 10.191, 11.126], [1.574, 8.473, 6.697], [0.241, 3.421, 5.689], [9.214, 2.897, 6.006], [7.826, 3.692, 10.83], [8.537, 1.519, 5.346], [8.112, 7.9, 6.013], [5.745, 7.101, 8.771], [7.882, 7.853, 7.634], [10.353, 6.924, 7.882], [10.378, 3.519, 10.343], [10.005, 7.78, 12.757], [0.196, 7.366, 9.412], [9.174, 8.606, 11.678], [7.547, 5.233, 11.324], [0.646, 6.013, 10.195], [7.291, 6.694, 8.623], [4.309, 4.074, 6.919], [8.33, 0.378, 16.798], [9.599, 0.681, 13.049], [3.362, 9.729, 8.428], [4.557, 2.524, 7.231], [8.149, 4.062, 5.621], [8.451, 0.153, 7.495], [8.473, 1.536, 8.363], [9.561, 8.208, 10.142], [3.644, 0.267, 9.611], [7.405, 5.312, 7.775], [1.463, 8.373, 9.36], [3.285, 7.091, 7.995], [7.002, 2.208, 8.433], [9.685, 7.836, 5.578], [4.228, 0.714, 12.346], [9.107, 2.732, 10.905], [7.911, 6.242, 10.06], [3.599, 5.049, 12.649], [9.283, 2.154, 12.404], [8.225, 1.271, 15.456], [1.74, 1.675, 13.601], [8.899, 1.422, 9.915], [0.532, 0.632, 13.791], [4.376, 4.826, 8.354], [2.725, 2.573, 10.919], [8.364, 5.429, 12.701], [1.646, 2.275, 12.083], [0.976, 4.498, 9.711], [0.984, 4.418, 8.11], [2.616, 1.519, 9.657], [3.138, 0.789, 13.581], [9.368, 2.627, 7.603], [8.451, 0.299, 14.13], [7.318, 6.586, 5.448], [1.026, 5.926, 5.853], [5.529, 4.662, 5.993], [1.576, 6.304, 20.22], [4.156, 6.424, 22.428], [6.644, 1.178, 24.187], [4.156, 9.924, 22.43], [4.313, 2.945, 20.212], [6.686, 6.424, 22.23], [1.439, 6.42, 22.251], [9.741, 7.629, 16.53], [6.643, 4.675, 24.184], [3.844, 1.17, 24.248], [5.355, 1.293, 20.617], [9.083, 8.172, 24.25], [1.398, 4.671, 24.207], [6.644, 8.18, 24.18], [9.413, 2.917, 22.436], [10.743, 1.085, 20.386], [6.504, 10.056, 19.977], [4.1, 8.382, 18.167], [5.374, 8.286, 20.638], [10.666, 4.688, 20.68], [1.751, 3.254, 18.147], [6.685, 9.931, 22.226], [2.695, 6.421, 23.831], [10.692, 7.959, 20.62], [0.958, 6.624, 16.47], [5.487, 2.829, 16.524], [10.531, 1.169, 22.73], [9.553, 0.795, 18.384], [7.936, 9.922, 23.815], [4.979, 8.274, 16.301], [1.44, 9.922, 22.25], [7.514, 8.33, 19.357], [2.706, 1.741, 19.945], [2.695, 2.92, 23.83], [1.641, 2.882, 14.675], [10.528, 4.669, 22.733], [6.869, 3.248, 17.823], [7.936, 6.422, 23.817], [2.695, 9.921, 23.831], [9.413, 9.92, 22.434], [10.34, 9.512, 18.714], [2.596, 9.98, 18.411], [6.688, 2.92, 22.228], [0.998, 3.0, 19.991], [2.816, 4.631, 20.042], [1.301, 6.443, 14.463], [7.936, 2.918, 23.817], [3.843, 8.171, 24.247], [5.274, 4.674, 22.711], [10.791, 3.37, 16.595], [6.374, 6.58, 20.019], [1.44, 2.915, 22.248], [4.159, 2.922, 22.432], [1.367, 9.6, 20.023], [2.693, 1.394, 17.806], [0.6, 6.176, 18.495], [5.274, 8.175, 22.709], [5.276, 1.174, 22.71], [1.876, 4.785, 16.427], [1.399, 8.173, 24.208], [9.082, 4.668, 24.248], [9.761, 2.936, 18.575], [10.529, 8.172, 22.733], [5.622, 4.564, 20.525], [2.67, 7.96, 19.894], [8.038, 5.676, 19.363], [1.4, 1.173, 24.208], [9.086, 1.168, 24.249], [4.994, 6.524, 18.563], [9.413, 6.421, 22.438], [3.842, 4.673, 24.246], [0.773, 1.24, 17.151], [5.624, 0.203, 12.88], [9.282, 6.578, 14.389], [6.775, 1.984, 15.215], [3.449, 5.076, 17.846], [1.828, 7.368, 12.45], [5.329, 10.006, 18.444], [6.933, 10.646, 10.867], [7.85, 3.52, 19.567], [7.688, 3.964, 14.281], [2.746, 7.15, 17.203], [4.243, 10.004, 15.385], [4.309, 3.02, 18.245], [6.239, 8.655, 13.467], [4.553, 4.516, 15.887], [7.167, 8.889, 16.673], [4.171, 2.204, 11.617], [9.918, 5.031, 15.885], [7.946, 0.962, 19.58], [5.964, 6.086, 15.467], [3.95, 1.513, 16.265], [2.718, 4.788, 14.485], [9.341, 2.422, 15.478], [9.338, 7.465, 18.695], [7.565, 8.595, 11.837]]}, "run_times": ["melt and quench of 2 cells with the learned potential PET-MAD, 64 runs (168 atoms): 2,308 to 5,326 s each on 4 vCPUs (AMD EPYC, Intel Xeon).", "r²SCAN relaxation, 125 runs (168 atoms): 147 to 1,434 s each on 16 vCPUs (AMD EPYC, Intel Xeon).", "HSE06 single point, 4 runs (168 atoms): 546 to 1,213 s each on 16 vCPUs (AMD EPYC, Intel Xeon)."]}